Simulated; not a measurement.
{"material": "amorphous Sr₀.₉Si₀.₁O₁.₁ on 4H-SiC", "family": "amorphous insulators on GaN and silicon carbide", "design": {"channel": "4H-SiC", "host": "Sr", "guest": "Si", "share": 0.1, "nitrogen": 0}, "what": "one periodic stack of amorphous Sr₀.₉Si₀.₁O₁.₁ and 4H-SiC(0001), with two interfaces", "formula": "Sr41C120H24O63Si125", "method": "Quenched from the melt with the learned potential PET-MAD, and partly relaxed in r²SCAN with the channel's inner planes held. The barriers use this stack's line-up, HSE06 edges for the channel, and dielectric-dependent PBE0 edges for the vibrating glass. The channel is two mirrored halves, whose backs are capped with hydrogen and face each other across a gap.", "check_against_measurements": {"summary": "Barriers for holes were compared with 18 photoemission values from three groups, mostly of simple oxides on GaN. A change of insulator within one group's values was 0.63 eV off, against 1.03 eV for predicting no change, but among the metal oxides alone it was hardly better than predicting no change. Barriers for electrons failed the same check (1.6 eV off, no better than no change), and oxynitrides, the interface's own dipole and the other properties are unchecked.", "properties": {"barrier for holes": {"bar": "missed, with an error in a change of 0.63 eV, where 0.5 was allowed and predicting no change gives 1.03", "least_change_taken_as_resolved": "0.65 eV"}}, "failed": {"barrier for electrons": "an error in a change of 1.63 eV, against a bar of 0.50 and 1.60 for predicting no change"}}, "caveats": ["The hybrid's gaps of these glasses can miss those of real films by about 2 eV either way. Silica's is 9.9 eV against a measured 8.9 (Afanas'ev and Stesmans, 2000), and MgO's barriers on GaN are 2.3 eV for holes and 0.1 for electrons, against a measured 1.2 and 2.8 (Supardan and colleagues, 2019)."], "caution": "Some of these results are doubtful; see the notes after them.", "quench_ps": 13.8, "barriers_ev": {"electrons": 0.488, "holes": 1.093}, "r2scan_gap_at_one_k_point_ev": 0.769, "largest_force_left_ev_angstrom": 0.25, "structure_from_learned_potential": {"lattice_angstrom": [[9.228, 5.328, 0.0], [-9.228, 5.328, 0.0], [0.0, 0.0, 50.899]], "sites_fractional": [["Si", 0.0002, 0.4987, 0.5406], ["Si", 0.1674, 0.8382, 0.5369], ["Si", 0.998, 0.9991, 0.5364], ["Si", 0.1636, 0.3321, 0.5328], ["Si", 0.3323, 0.6706, 0.5402], ["Si", 0.3329, 0.1678, 0.5366], ["Si", 0.4924, 0.4955, 0.5406], ["Si", 0.6637, 0.83, 0.5406], ["Si", 0.5004, 0.0069, 0.5403], ["Si", 0.6673, 0.3365, 0.5411], ["Si", 0.8371, 0.6684, 0.5405], ["Si", 0.83, 0.1637, 0.5395], ["C", 0.1651, 0.6683, 0.527], ["C", 0.3337, 0.0024, 0.5252], ["C", 0.1655, 0.1656, 0.5246], ["C", 0.3317, 0.5028, 0.526], ["C", 0.4996, 0.836, 0.5274], ["C", 0.4992, 0.3338, 0.5268], ["C", 0.6643, 0.6628, 0.5278], ["C", 0.8309, 0.9975, 0.5264], ["C", 0.6671, 0.17, 0.5268], ["C", 0.8349, 0.5007, 0.5274], ["C", 0.9995, 0.8342, 0.5252], ["C", 0.996, 0.3322, 0.5258], ["Si", 0.1662, 0.6669, 0.4895], ["Si", 0.3341, 0.0004, 0.4886], ["Si", 0.1665, 0.1663, 0.4877], ["Si", 0.334, 0.5015, 0.4888], ["Si", 0.5001, 0.834, 0.4899], ["Si", 0.5009, 0.3338, 0.4894], ["Si", 0.6661, 0.6656, 0.4901], ["Si", 0.8319, 0.9989, 0.4892], ["Si", 0.6666, 0.1674, 0.4898], ["Si", 0.8334, 0.4999, 0.49], ["Si", 0.9991, 0.8326, 0.4886], ["Si", 0.9985, 0.3334, 0.4887], ["C", 0.1667, 0.5, 0.4767], ["C", 0.3333, 0.8333, 0.4767], ["C", 0.1667, 1.0, 0.4767], ["C", 0.3333, 0.3333, 0.4767], ["C", 0.5, 0.6667, 0.4767], ["C", 0.5, 0.1667, 0.4767], ["C", 0.6667, 0.5, 0.4767], ["C", 0.8333, 0.8333, 0.4767], ["C", 0.6667, 1.0, 0.4767], ["C", 0.8333, 0.3333, 0.4767], ["C", 0.0, 0.6667, 0.4767], ["C", 0.0, 0.1667, 0.4767], ["Si", 0.1667, 0.5, 0.4395], ["Si", 0.3333, 0.8333, 0.4395], ["Si", 0.1667, 1.0, 0.4395], ["Si", 0.3333, 0.3333, 0.4395], ["Si", 0.5, 0.6667, 0.4395], ["Si", 0.5, 0.1667, 0.4395], ["Si", 0.6667, 0.5, 0.4395], ["Si", 0.8333, 0.8333, 0.4395], ["Si", 0.6667, 1.0, 0.4395], ["Si", 0.8333, 0.3333, 0.4395], ["Si", 0.0, 0.6667, 0.4395], ["Si", 0.0, 0.1667, 0.4395], ["C", 0.1667, 0.6667, 0.4271], ["C", 0.3333, 0.0, 0.4271], ["C", 0.1667, 0.1667, 0.4271], ["C", 0.3333, 0.5, 0.4271], ["C", 0.5, 0.8333, 0.4271], ["C", 0.5, 0.3333, 0.4271], ["C", 0.6667, 0.6667, 0.4271], ["C", 0.8333, 0.0, 0.4271], ["C", 0.6667, 0.1667, 0.4271], ["C", 0.8333, 0.5, 0.4271], ["C", 0.0, 0.8333, 0.4271], ["C", 0.0, 0.3333, 0.4271], ["Si", 0.1667, 0.6667, 0.39], ["Si", 0.3333, 0.0, 0.39], ["Si", 0.1667, 0.1667, 0.39], ["Si", 0.3333, 0.5, 0.39], ["Si", 0.5, 0.8333, 0.39], ["Si", 0.5, 0.3333, 0.39], ["Si", 0.6667, 0.6667, 0.39], ["Si", 0.8333, 0.0, 0.39], ["Si", 0.6667, 0.1667, 0.39], ["Si", 0.8333, 0.5, 0.39], ["Si", 0.0, 0.8333, 0.39], ["Si", 0.0, 0.3333, 0.39], ["C", 1.0, 0.5, 0.3777], ["C", 0.1667, 0.8333, 0.3777], ["C", 0.0, 0.0, 0.3777], ["C", 0.1667, 0.3333, 0.3777], ["C", 0.3333, 0.6667, 0.3777], ["C", 0.3333, 0.1667, 0.3777], ["C", 0.5, 0.5, 0.3777], ["C", 0.6667, 0.8333, 0.3777], ["C", 0.5, 1.0, 0.3777], ["C", 0.6667, 0.3333, 0.3777], ["C", 0.8333, 0.6667, 0.3777], ["C", 0.8333, 0.1667, 0.3777], ["Si", 1.0, 0.5, 0.3405], ["Si", 0.1667, 0.8333, 0.3405], ["Si", 0.0, 0.0, 0.3405], ["Si", 0.1667, 0.3333, 0.3405], ["Si", 0.3333, 0.6667, 0.3405], ["Si", 0.3333, 0.1667, 0.3405], ["Si", 0.5, 0.5, 0.3405], ["Si", 0.6667, 0.8333, 0.3405], ["Si", 0.5, 1.0, 0.3405], ["Si", 0.6667, 0.3333, 0.3405], ["Si", 0.8333, 0.6667, 0.3405], ["Si", 0.8333, 0.1667, 0.3405], ["C", 0.1667, 0.6667, 0.3281], ["C", 0.3333, 0.0, 0.3281], ["C", 0.1667, 0.1667, 0.3281], ["C", 0.3333, 0.5, 0.3281], ["C", 0.5, 0.8333, 0.3281], ["C", 0.5, 0.3333, 0.3281], ["C", 0.6667, 0.6667, 0.3281], ["C", 0.8333, 0.0, 0.3281], ["C", 0.6667, 0.1667, 0.3281], ["C", 0.8333, 0.5, 0.3281], ["C", 0.0, 0.8333, 0.3281], ["C", 0.0, 0.3333, 0.3281], ["H", 0.1667, 0.6667, 0.3071], ["H", 0.3333, 0.0, 0.3071], ["H", 0.1667, 0.1667, 0.3071], ["H", 0.3333, 0.5, 0.3071], ["H", 0.5, 0.8333, 0.3071], ["H", 0.5, 0.3333, 0.3071], ["H", 0.6667, 0.6667, 0.3071], ["H", 0.8333, 0.0, 0.3071], ["H", 0.6667, 0.1667, 0.3071], ["H", 0.8333, 0.5, 0.3071], ["H", 0.0, 0.8333, 0.3071], ["H", 0.0, 0.3333, 0.3071], ["Si", 0.0005, 0.5047, 0.9974], ["Si", 0.1666, 0.8332, 0.0025], ["Si", 0.0071, 0.0044, 0.003], ["Si", 0.1724, 0.3358, 0.9976], ["Si", 0.3309, 0.6689, 0.999], ["Si", 0.3383, 0.1707, 0.002], ["Si", 0.503, 0.502, 0.997], ["Si", 0.6701, 0.8365, 0.9989], ["Si", 0.5013, 0.9997, 0.0067], ["Si", 0.67, 0.3373, 0.9995], ["Si", 0.8366, 0.6728, 0.9983], ["Si", 0.8366, 0.1674, 0.9976], ["C", 0.1659, 0.6674, 0.0125], ["C", 0.3343, 0.0014, 0.0138], ["C", 0.1726, 0.172, 0.0134], ["C", 0.3364, 0.5032, 0.0109], ["C", 0.5013, 0.8325, 0.0128], ["C", 0.5028, 0.3365, 0.0121], ["C", 0.6677, 0.6685, 0.0113], ["C", 0.8373, 0.003, 0.0119], ["C", 0.6703, 0.1683, 0.0123], ["C", 0.8355, 0.5043, 0.0116], ["C", 0.002, 0.8352, 0.0136], ["C", 0.0024, 0.3359, 0.0103], ["Si", 0.1656, 0.6655, 0.0494], ["Si", 0.3331, 0.0002, 0.0509], ["Si", 0.1679, 0.1687, 0.05], ["Si", 0.3338, 0.5004, 0.0484], ["Si", 0.5002, 0.832, 0.05], ["Si", 0.5007, 0.3351, 0.0492], ["Si", 0.6665, 0.6664, 0.0486], ["Si", 0.834, 0.0007, 0.0492], ["Si", 0.6684, 0.1678, 0.0498], ["Si", 0.8339, 0.5011, 0.0487], ["Si", 0.9993, 0.8325, 0.0501], ["Si", 0.0007, 0.334, 0.0482], ["C", 0.1667, 0.5, 0.0617], ["C", 0.3333, 0.8333, 0.0617], ["C", 0.1667, 1.0, 0.0617], ["C", 0.3333, 0.3333, 0.0617], ["C", 0.5, 0.6667, 0.0617], ["C", 0.5, 0.1667, 0.0617], ["C", 0.6667, 0.5, 0.0617], ["C", 0.8333, 0.8333, 0.0617], ["C", 0.6667, 1.0, 0.0617], ["C", 0.8333, 0.3333, 0.0617], ["C", 0.0, 0.6667, 0.0617], ["C", 0.0, 0.1667, 0.0617], ["Si", 0.1667, 0.5, 0.0989], ["Si", 0.3333, 0.8333, 0.0989], ["Si", 0.1667, 1.0, 0.0989], ["Si", 0.3333, 0.3333, 0.0989], ["Si", 0.5, 0.6667, 0.0989], ["Si", 0.5, 0.1667, 0.0989], ["Si", 0.6667, 0.5, 0.0989], ["Si", 0.8333, 0.8333, 0.0989], ["Si", 0.6667, 1.0, 0.0989], ["Si", 0.8333, 0.3333, 0.0989], ["Si", 0.0, 0.6667, 0.0989], ["Si", 0.0, 0.1667, 0.0989], ["C", 0.1667, 0.6667, 0.1113], ["C", 0.3333, 0.0, 0.1113], ["C", 0.1667, 0.1667, 0.1113], ["C", 0.3333, 0.5, 0.1113], ["C", 0.5, 0.8333, 0.1113], ["C", 0.5, 0.3333, 0.1113], ["C", 0.6667, 0.6667, 0.1113], ["C", 0.8333, 0.0, 0.1113], ["C", 0.6667, 0.1667, 0.1113], ["C", 0.8333, 0.5, 0.1113], ["C", 0.0, 0.8333, 0.1113], ["C", 0.0, 0.3333, 0.1113], ["Si", 0.1667, 0.6667, 0.1484], ["Si", 0.3333, 0.0, 0.1484], ["Si", 0.1667, 0.1667, 0.1484], ["Si", 0.3333, 0.5, 0.1484], ["Si", 0.5, 0.8333, 0.1484], ["Si", 0.5, 0.3333, 0.1484], ["Si", 0.6667, 0.6667, 0.1484], ["Si", 0.8333, 0.0, 0.1484], ["Si", 0.6667, 0.1667, 0.1484], ["Si", 0.8333, 0.5, 0.1484], ["Si", 0.0, 0.8333, 0.1484], ["Si", 0.0, 0.3333, 0.1484], ["C", 1.0, 0.5, 0.1607], ["C", 0.1667, 0.8333, 0.1607], ["C", 0.0, 0.0, 0.1607], ["C", 0.1667, 0.3333, 0.1607], ["C", 0.3333, 0.6667, 0.1607], ["C", 0.3333, 0.1667, 0.1607], ["C", 0.5, 0.5, 0.1607], ["C", 0.6667, 0.8333, 0.1607], ["C", 0.5, 1.0, 0.1607], ["C", 0.6667, 0.3333, 0.1607], ["C", 0.8333, 0.6667, 0.1607], ["C", 0.8333, 0.1667, 0.1607], ["Si", 1.0, 0.5, 0.1979], ["Si", 0.1667, 0.8333, 0.1979], ["Si", 0.0, 0.0, 0.1979], ["Si", 0.1667, 0.3333, 0.1979], ["Si", 0.3333, 0.6667, 0.1979], ["Si", 0.3333, 0.1667, 0.1979], ["Si", 0.5, 0.5, 0.1979], ["Si", 0.6667, 0.8333, 0.1979], ["Si", 0.5, 1.0, 0.1979], ["Si", 0.6667, 0.3333, 0.1979], ["Si", 0.8333, 0.6667, 0.1979], ["Si", 0.8333, 0.1667, 0.1979], ["C", 0.1667, 0.6667, 0.2103], ["C", 0.3333, 0.0, 0.2103], ["C", 0.1667, 0.1667, 0.2103], ["C", 0.3333, 0.5, 0.2103], ["C", 0.5, 0.8333, 0.2103], ["C", 0.5, 0.3333, 0.2103], ["C", 0.6667, 0.6667, 0.2103], ["C", 0.8333, 0.0, 0.2103], ["C", 0.6667, 0.1667, 0.2103], ["C", 0.8333, 0.5, 0.2103], ["C", 0.0, 0.8333, 0.2103], ["C", 0.0, 0.3333, 0.2103], ["H", 0.1667, 0.6667, 0.2313], ["H", 0.3333, 0.0, 0.2313], ["H", 0.1667, 0.1667, 0.2313], ["H", 0.3333, 0.5, 0.2313], ["H", 0.5, 0.8333, 0.2313], ["H", 0.5, 0.3333, 0.2313], ["H", 0.6667, 0.6667, 0.2313], ["H", 0.8333, 0.0, 0.2313], ["H", 0.6667, 0.1667, 0.2313], ["H", 0.8333, 0.5, 0.2313], ["H", 0.0, 0.8333, 0.2313], ["H", 0.0, 0.3333, 0.2313], ["Sr", 0.4099, 0.6074, 0.6493], ["Sr", 0.8096, 0.4279, 0.7272], ["Sr", 0.4901, 0.6833, 0.9374], ["O", 0.6645, 0.326, 0.9683], ["Sr", 0.3576, 0.7058, 0.7094], ["O", 0.6662, 0.8286, 0.5722], ["Sr", 0.0622, 0.4753, 0.8344], ["O", 0.6789, 0.9751, 0.8565], ["O", 0.1902, 0.7776, 0.6949], ["O", 0.1617, 0.9985, 0.9273], ["Si", 0.6928, 0.098, 0.8345], ["O", 0.0072, 0.5189, 0.9657], ["O", 0.8616, 0.6841, 0.5718], ["Sr", 0.5481, 0.7923, 0.8151], ["O", 0.8369, 0.2502, 0.8422], ["Sr", 0.0147, 0.3459, 0.9394], ["O", 0.0119, 0.4881, 0.5723], ["O", 0.928, 0.1035, 0.7505], ["O", 0.5504, 0.6655, 0.6895], ["Sr", 0.4725, 0.1393, 0.7903], ["Sr", 0.2035, 0.4191, 0.5902], ["O", 0.3472, 0.5724, 0.7934], ["Sr", 0.435, 0.1187, 0.7241], ["Sr", 0.7217, 0.0798, 0.6696], ["Sr", 0.0516, 0.8786, 0.708], ["O", 0.6639, 0.3454, 0.5728], ["O", 0.6683, 0.8485, 0.9676], ["Sr", 0.3744, 0.4255, 0.8312], ["O", 0.2677, 0.7252, 0.6338], ["O", 0.3899, 0.5255, 0.7423], ["O", 0.844, 0.3216, 0.6879], ["O", 0.1794, 0.324, 0.966], ["O", 0.0237, 0.0073, 0.5691], ["Sr", 0.9903, 0.9556, 0.7731], ["O", 0.5304, 0.9761, 0.7017], ["O", 0.0386, 0.0107, 0.9709], ["O", 0.5425, 0.2461, 0.9144], ["O", 0.1772, 0.8612, 0.9701], ["Si", 0.2419, 0.4851, 0.8858], ["O", 0.1425, 0.3161, 0.8762], ["O", 0.3918, 0.772, 0.7572], ["O", 0.5885, 0.139, 0.6362], ["O", 0.3258, 0.143, 0.9692], ["Sr", 0.5768, 0.097, 0.9472], ["Sr", 0.7243, 0.5597, 0.7989], ["O", 0.5388, 0.095, 0.8352], ["Sr", 0.1051, 0.6668, 0.766], ["O", 0.1703, 0.0117, 0.613], ["Sr", 0.7744, 0.7738, 0.6652], ["Sr", 0.2627, 0.3085, 0.7718], ["Sr", 0.0167, 0.276, 0.7123], ["O", 0.9504, 0.535, 0.802], ["O", 0.7039, 0.7011, 0.9127], ["Sr", 0.679, 0.3998, 0.6652], ["Sr", 0.3874, 0.3872, 0.6943], ["O", 0.4536, 0.8878, 0.9166], ["Sr", 0.6699, 0.6293, 0.7278], ["Si", 0.1752, 0.0025, 0.9581], ["O", 0.6081, 0.7329, 0.7703], ["Sr", 0.8983, 0.2762, 0.7811], ["O", 0.6557, 0.1967, 0.7575], ["Sr", 0.8565, 0.0036, 0.6016], ["Sr", 0.8244, 0.3122, 0.6048], ["O", 0.8475, 0.6387, 0.6927], ["Sr", 0.8593, 0.8883, 0.9379], ["Sr", 0.3507, 0.2934, 0.9284], ["O", 0.3032, 0.1533, 0.5691], ["O", 0.1109, 0.2681, 0.8127], ["Sr", 0.3444, 0.9546, 0.6628], ["O", 0.4623, 0.4748, 0.5719], ["O", 0.5715, 0.3748, 0.7156], ["O", 0.5053, 0.4932, 0.9652], ["O", 0.1714, 0.8684, 0.5694], ["O", 0.4672, 0.4123, 0.6384], ["O", 0.825, 0.16, 0.9658], ["Sr", 0.6602, 0.9838, 0.7451], ["O", 0.2725, 0.1163, 0.6869], ["O", 0.0305, 0.4462, 0.7451], ["Sr", 0.0439, 0.5608, 0.6686], ["O", 0.3269, 0.6872, 0.9679], ["O", 0.3065, 0.5885, 0.8593], ["O", 0.478, 0.3556, 0.7974], ["O", 0.8563, 0.5322, 0.6309], ["Sr", 0.4821, 0.8545, 0.6016], ["Sr", 0.5867, 0.7205, 0.8758], ["O", 0.2449, 0.0645, 0.7624], ["O", 0.4913, 0.023, 0.5714], ["Sr", 0.5017, 0.0618, 0.883], ["O", 0.3228, 0.6637, 0.5718], ["O", 0.1452, 0.5284, 0.9047], ["O", 0.6512, 0.8025, 0.6282], ["O", 0.908, 0.7238, 0.754], ["O", 0.8489, 0.6937, 0.967], ["O", 0.2045, 0.443, 0.6803], ["Sr", 0.1337, 0.1826, 0.6529], ["Si", 0.1657, 0.0079, 0.5818], ["O", 0.0154, 0.25, 0.6198], ["Sr", 0.4743, 0.2276, 0.6058], ["Sr", 0.0611, 0.6831, 0.6033], ["Sr", 0.9779, 0.132, 0.8484], ["O", 0.3817, 0.5004, 0.902], ["O", 0.9229, 0.0215, 0.6783], ["Sr", 0.6615, 0.6051, 0.6008], ["Sr", 0.7098, 0.5011, 0.9354], ["Si", 0.4296, 0.6453, 0.7655], ["Sr", 0.2066, 0.737, 0.932], ["O", 0.8374, 0.1608, 0.5708], ["O", 0.623, 0.6416, 0.8343], ["O", 0.7198, 0.0441, 0.806]]}, "structure_after_r2scan": {"lattice_angstrom": [[9.228, 5.328, 0.0], [-9.228, 5.328, 0.0], [0.0, 0.0, 50.899]], "sites_fractional": [["Si", 0.9988, 0.4989, 0.5399], ["Si", 0.1665, 0.8372, 0.5365], ["Si", 0.9959, 0.9973, 0.5364], ["Si", 0.1644, 0.3335, 0.5297], ["Si", 0.3311, 0.672, 0.5389], ["Si", 0.3329, 0.1665, 0.5368], ["Si", 0.4914, 0.4954, 0.5406], ["Si", 0.6633, 0.8296, 0.5402], ["Si", 0.4998, 0.0041, 0.5403], ["Si", 0.6654, 0.3352, 0.5408], ["Si", 0.8362, 0.6675, 0.5403], ["Si", 0.8303, 0.1612, 0.5392], ["C", 0.1631, 0.6677, 0.5264], ["C", 0.3335, 0.0016, 0.5253], ["C", 0.1648, 0.1656, 0.525], ["C", 0.3312, 0.5027, 0.5258], ["C", 0.4998, 0.8356, 0.5269], ["C", 0.4979, 0.3331, 0.5268], ["C", 0.6636, 0.6623, 0.5278], ["C", 0.8305, 0.9964, 0.526], ["C", 0.6672, 0.169, 0.5271], ["C", 0.833, 0.4995, 0.5271], ["C", 0.9987, 0.8337, 0.5251], ["C", 0.9963, 0.3316, 0.5259], ["Si", 0.1656, 0.6672, 0.4893], ["Si", 0.3345, 0.0004, 0.4888], ["Si", 0.1663, 0.1658, 0.4876], ["Si", 0.3341, 0.5016, 0.4883], ["Si", 0.5003, 0.8344, 0.4898], ["Si", 0.5008, 0.3336, 0.4895], ["Si", 0.666, 0.6652, 0.4902], ["Si", 0.8316, 0.9983, 0.4892], ["Si", 0.6665, 0.1668, 0.49], ["Si", 0.8332, 0.5, 0.4899], ["Si", 0.9985, 0.8323, 0.4887], ["Si", 0.9982, 0.3332, 0.4883], ["C", 0.1667, 0.5, 0.4767], ["C", 0.3333, 0.8333, 0.4767], ["C", 0.1667, 1.0, 0.4767], ["C", 0.3333, 0.3333, 0.4767], ["C", 0.5, 0.6667, 0.4767], ["C", 0.5, 0.1667, 0.4767], ["C", 0.6667, 0.5, 0.4767], ["C", 0.8333, 0.8333, 0.4767], ["C", 0.6667, 1.0, 0.4767], ["C", 0.8333, 0.3333, 0.4767], ["C", 0.0, 0.6667, 0.4767], ["C", 0.0, 0.1667, 0.4767], ["Si", 0.1667, 0.5, 0.4395], ["Si", 0.3333, 0.8333, 0.4395], ["Si", 0.1667, 1.0, 0.4395], ["Si", 0.3333, 0.3333, 0.4395], ["Si", 0.5, 0.6667, 0.4395], ["Si", 0.5, 0.1667, 0.4395], ["Si", 0.6667, 0.5, 0.4395], ["Si", 0.8333, 0.8333, 0.4395], ["Si", 0.6667, 1.0, 0.4395], ["Si", 0.8333, 0.3333, 0.4395], ["Si", 0.0, 0.6667, 0.4395], ["Si", 0.0, 0.1667, 0.4395], ["C", 0.1667, 0.6667, 0.4271], ["C", 0.3333, 0.0, 0.4271], ["C", 0.1667, 0.1667, 0.4271], ["C", 0.3333, 0.5, 0.4271], ["C", 0.5, 0.8333, 0.4271], ["C", 0.5, 0.3333, 0.4271], ["C", 0.6667, 0.6667, 0.4271], ["C", 0.8333, 0.0, 0.4271], ["C", 0.6667, 0.1667, 0.4271], ["C", 0.8333, 0.5, 0.4271], ["C", 0.0, 0.8333, 0.4271], ["C", 0.0, 0.3333, 0.4271], ["Si", 0.1667, 0.6667, 0.39], ["Si", 0.3333, 0.0, 0.39], ["Si", 0.1667, 0.1667, 0.39], ["Si", 0.3333, 0.5, 0.39], ["Si", 0.5, 0.8333, 0.39], ["Si", 0.5, 0.3333, 0.39], ["Si", 0.6667, 0.6667, 0.39], ["Si", 0.8333, 0.0, 0.39], ["Si", 0.6667, 0.1667, 0.39], ["Si", 0.8333, 0.5, 0.39], ["Si", 0.0, 0.8333, 0.39], ["Si", 0.0, 0.3333, 0.39], ["C", 1.0, 0.5, 0.3777], ["C", 0.1667, 0.8333, 0.3777], ["C", 0.0, 0.0, 0.3777], ["C", 0.1667, 0.3333, 0.3777], ["C", 0.3333, 0.6667, 0.3777], ["C", 0.3333, 0.1667, 0.3777], ["C", 0.5, 0.5, 0.3777], ["C", 0.6667, 0.8333, 0.3777], ["C", 0.5, 1.0, 0.3777], ["C", 0.6667, 0.3333, 0.3777], ["C", 0.8333, 0.6667, 0.3777], ["C", 0.8333, 0.1667, 0.3777], ["Si", 1.0, 0.5, 0.3405], ["Si", 0.1667, 0.8333, 0.3405], ["Si", 0.0, 0.0, 0.3405], ["Si", 0.1667, 0.3333, 0.3405], ["Si", 0.3333, 0.6667, 0.3405], ["Si", 0.3333, 0.1667, 0.3405], ["Si", 0.5, 0.5, 0.3405], ["Si", 0.6667, 0.8333, 0.3405], ["Si", 0.5, 1.0, 0.3405], ["Si", 0.6667, 0.3333, 0.3405], ["Si", 0.8333, 0.6667, 0.3405], ["Si", 0.8333, 0.1667, 0.3405], ["C", 0.1667, 0.6667, 0.3281], ["C", 0.3333, 0.0, 0.3281], ["C", 0.1667, 0.1667, 0.3281], ["C", 0.3333, 0.5, 0.3281], ["C", 0.5, 0.8333, 0.3281], ["C", 0.5, 0.3333, 0.3281], ["C", 0.6667, 0.6667, 0.3281], ["C", 0.8333, 0.0, 0.3281], ["C", 0.6667, 0.1667, 0.3281], ["C", 0.8333, 0.5, 0.3281], ["C", 0.0, 0.8333, 0.3281], ["C", 0.0, 0.3333, 0.3281], ["H", 0.1667, 0.6667, 0.3071], ["H", 0.3333, 0.0, 0.3071], ["H", 0.1667, 0.1667, 0.3071], ["H", 0.3333, 0.5, 0.3071], ["H", 0.5, 0.8333, 0.3071], ["H", 0.5, 0.3333, 0.3071], ["H", 0.6667, 0.6667, 0.3071], ["H", 0.8333, 0.0, 0.3071], ["H", 0.6667, 0.1667, 0.3071], ["H", 0.8333, 0.5, 0.3071], ["H", 0.0, 0.8333, 0.3071], ["H", 0.0, 0.3333, 0.3071], ["Si", 0.998, 0.5006, 0.9967], ["Si", 0.1656, 0.8307, 0.002], ["Si", 0.0069, 0.0021, 0.0021], ["Si", 0.1738, 0.3358, 0.9981], ["Si", 0.3305, 0.6669, 0.9989], ["Si", 0.3362, 0.1688, 0.0022], ["Si", 0.5029, 0.4998, 0.998], ["Si", 0.6671, 0.8335, 0.999], ["Si", 0.5013, 0.9985, 0.0092], ["Si", 0.6641, 0.3329, 0.9992], ["Si", 0.8352, 0.671, 0.999], ["Si", 0.8413, 0.1667, 0.9977], ["C", 0.1641, 0.6646, 0.0119], ["C", 0.3337, 0.9994, 0.0137], ["C", 0.1706, 0.1694, 0.0133], ["C", 0.337, 0.5031, 0.0113], ["C", 0.4999, 0.8311, 0.0129], ["C", 0.5007, 0.3336, 0.0126], ["C", 0.6673, 0.6677, 0.0117], ["C", 0.8368, 0.0001, 0.0115], ["C", 0.671, 0.1667, 0.0116], ["C", 0.8327, 0.5002, 0.011], ["C", 0.0022, 0.834, 0.0134], ["C", 0.0032, 0.3354, 0.0104], ["Si", 0.1648, 0.6646, 0.0491], ["Si", 0.3325, 0.9997, 0.051], ["Si", 0.1675, 0.1683, 0.0498], ["Si", 0.3337, 0.5003, 0.0485], ["Si", 0.4998, 0.8314, 0.0503], ["Si", 0.5001, 0.3346, 0.0494], ["Si", 0.6667, 0.6665, 0.0487], ["Si", 0.8345, 1.0, 0.049], ["Si", 0.6688, 0.1677, 0.05], ["Si", 0.8332, 0.5003, 0.0484], ["Si", 0.9994, 0.8323, 0.0499], ["Si", 0.001, 0.334, 0.0482], ["C", 0.1667, 0.5, 0.0617], ["C", 0.3333, 0.8333, 0.0617], ["C", 0.1667, 1.0, 0.0617], ["C", 0.3333, 0.3333, 0.0617], ["C", 0.5, 0.6667, 0.0617], ["C", 0.5, 0.1667, 0.0617], ["C", 0.6667, 0.5, 0.0617], ["C", 0.8333, 0.8333, 0.0617], ["C", 0.6667, 1.0, 0.0617], ["C", 0.8333, 0.3333, 0.0617], ["C", 0.0, 0.6667, 0.0617], ["C", 0.0, 0.1667, 0.0617], ["Si", 0.1667, 0.5, 0.0989], ["Si", 0.3333, 0.8333, 0.0989], ["Si", 0.1667, 1.0, 0.0989], ["Si", 0.3333, 0.3333, 0.0989], ["Si", 0.5, 0.6667, 0.0989], ["Si", 0.5, 0.1667, 0.0989], ["Si", 0.6667, 0.5, 0.0989], ["Si", 0.8333, 0.8333, 0.0989], ["Si", 0.6667, 1.0, 0.0989], ["Si", 0.8333, 0.3333, 0.0989], ["Si", 0.0, 0.6667, 0.0989], ["Si", 0.0, 0.1667, 0.0989], ["C", 0.1667, 0.6667, 0.1113], ["C", 0.3333, 0.0, 0.1113], ["C", 0.1667, 0.1667, 0.1113], ["C", 0.3333, 0.5, 0.1113], ["C", 0.5, 0.8333, 0.1113], ["C", 0.5, 0.3333, 0.1113], ["C", 0.6667, 0.6667, 0.1113], ["C", 0.8333, 0.0, 0.1113], ["C", 0.6667, 0.1667, 0.1113], ["C", 0.8333, 0.5, 0.1113], ["C", 0.0, 0.8333, 0.1113], ["C", 0.0, 0.3333, 0.1113], ["Si", 0.1667, 0.6667, 0.1484], ["Si", 0.3333, 0.0, 0.1484], ["Si", 0.1667, 0.1667, 0.1484], ["Si", 0.3333, 0.5, 0.1484], ["Si", 0.5, 0.8333, 0.1484], ["Si", 0.5, 0.3333, 0.1484], ["Si", 0.6667, 0.6667, 0.1484], ["Si", 0.8333, 0.0, 0.1484], ["Si", 0.6667, 0.1667, 0.1484], ["Si", 0.8333, 0.5, 0.1484], ["Si", 0.0, 0.8333, 0.1484], ["Si", 0.0, 0.3333, 0.1484], ["C", 1.0, 0.5, 0.1607], ["C", 0.1667, 0.8333, 0.1607], ["C", 0.0, 0.0, 0.1607], ["C", 0.1667, 0.3333, 0.1607], ["C", 0.3333, 0.6667, 0.1607], ["C", 0.3333, 0.1667, 0.1607], ["C", 0.5, 0.5, 0.1607], ["C", 0.6667, 0.8333, 0.1607], ["C", 0.5, 1.0, 0.1607], ["C", 0.6667, 0.3333, 0.1607], ["C", 0.8333, 0.6667, 0.1607], ["C", 0.8333, 0.1667, 0.1607], ["Si", 1.0, 0.5, 0.1979], ["Si", 0.1667, 0.8333, 0.1979], ["Si", 0.0, 0.0, 0.1979], ["Si", 0.1667, 0.3333, 0.1979], ["Si", 0.3333, 0.6667, 0.1979], ["Si", 0.3333, 0.1667, 0.1979], ["Si", 0.5, 0.5, 0.1979], ["Si", 0.6667, 0.8333, 0.1979], ["Si", 0.5, 1.0, 0.1979], ["Si", 0.6667, 0.3333, 0.1979], ["Si", 0.8333, 0.6667, 0.1979], ["Si", 0.8333, 0.1667, 0.1979], ["C", 0.1667, 0.6667, 0.2103], ["C", 0.3333, 0.0, 0.2103], ["C", 0.1667, 0.1667, 0.2103], ["C", 0.3333, 0.5, 0.2103], ["C", 0.5, 0.8333, 0.2103], ["C", 0.5, 0.3333, 0.2103], ["C", 0.6667, 0.6667, 0.2103], ["C", 0.8333, 0.0, 0.2103], ["C", 0.6667, 0.1667, 0.2103], ["C", 0.8333, 0.5, 0.2103], ["C", 0.0, 0.8333, 0.2103], ["C", 0.0, 0.3333, 0.2103], ["H", 0.1667, 0.6667, 0.2313], ["H", 0.3333, 0.0, 0.2313], ["H", 0.1667, 0.1667, 0.2313], ["H", 0.3333, 0.5, 0.2313], ["H", 0.5, 0.8333, 0.2313], ["H", 0.5, 0.3333, 0.2313], ["H", 0.6667, 0.6667, 0.2313], ["H", 0.8333, 0.0, 0.2313], ["H", 0.6667, 0.1667, 0.2313], ["H", 0.8333, 0.5, 0.2313], ["H", 0.0, 0.8333, 0.2313], ["H", 0.0, 0.3333, 0.2313], ["Sr", 0.4145, 0.5609, 0.6488], ["Sr", 0.8162, 0.4146, 0.7261], ["Sr", 0.4763, 0.6468, 0.9373], ["O", 0.6455, 0.3108, 0.968], ["Sr", 0.3354, 0.6628, 0.7068], ["O", 0.6676, 0.8305, 0.5718], ["Sr", 0.1085, 0.4244, 0.8295], ["O", 0.6857, 0.938, 0.8535], ["O", 0.1737, 0.7202, 0.6846], ["O", 0.1804, 0.9984, 0.9261], ["Si", 0.6963, 0.0556, 0.8304], ["O", 0.9961, 0.5068, 0.9646], ["O", 0.8608, 0.6802, 0.5716], ["Sr", 0.5341, 0.7255, 0.8163], ["O", 0.8659, 0.1833, 0.8297], ["Sr", 0.035, 0.3428, 0.9378], ["O", 0.007, 0.4837, 0.5715], ["O", 0.9074, 0.0554, 0.7517], ["O", 0.5265, 0.6153, 0.6919], ["Sr", 0.4821, 0.0989, 0.7914], ["Sr", 0.1999, 0.4416, 0.593], ["O", 0.3068, 0.5381, 0.7925], ["Sr", 0.4458, 0.0935, 0.724], ["Sr", 0.719, 0.0751, 0.6679], ["Sr", 0.0619, 0.8365, 0.7038], ["O", 0.6588, 0.3432, 0.5725], ["O", 0.6542, 0.8408, 0.9676], ["Sr", 0.4255, 0.3618, 0.8415], ["O", 0.2526, 0.6409, 0.6265], ["O", 0.3602, 0.4684, 0.7439], ["O", 0.842, 0.3084, 0.6868], ["O", 0.1862, 0.3289, 0.9668], ["O", 0.0211, 0.0046, 0.5692], ["Sr", 0.9997, 0.9185, 0.7703], ["O", 0.5193, 0.9389, 0.6991], ["O", 0.0378, 0.0068, 0.9695], ["O", 0.6036, 0.2385, 0.9143], ["O", 0.1766, 0.858, 0.9694], ["Si", 0.2582, 0.4617, 0.8865], ["O", 0.1076, 0.3103, 0.8805], ["O", 0.364, 0.7252, 0.7533], ["O", 0.5719, 0.0778, 0.6313], ["O", 0.323, 0.1386, 0.9696], ["Sr", 0.598, 0.0776, 0.9491], ["Sr", 0.7509, 0.5224, 0.8014], ["O", 0.58, 0.108, 0.8374], ["Sr", 0.1024, 0.6191, 0.7693], ["O", 0.1643, 0.9993, 0.6128], ["Sr", 0.7507, 0.7759, 0.6708], ["Sr", 0.2847, 0.2762, 0.7792], ["Sr", 0.9986, 0.233, 0.7126], ["O", 0.9604, 0.4839, 0.8045], ["O", 0.7097, 0.6688, 0.9145], ["Sr", 0.6912, 0.42, 0.6669], ["Sr", 0.3616, 0.3385, 0.7011], ["O", 0.484, 0.8785, 0.917], ["Sr", 0.654, 0.5916, 0.7309], ["Si", 0.1763, 0.0007, 0.957], ["O", 0.5731, 0.6857, 0.7702], ["Sr", 0.8764, 0.2346, 0.7792], ["O", 0.6525, 0.1627, 0.7555], ["Sr", 0.8493, 0.9916, 0.6019], ["Sr", 0.8129, 0.2959, 0.6028], ["O", 0.8288, 0.6349, 0.6959], ["Sr", 0.8415, 0.8702, 0.9396], ["Sr", 0.4244, 0.2961, 0.9312], ["O", 0.3012, 0.149, 0.5694], ["O", 0.1754, 0.2247, 0.8236], ["Sr", 0.3471, 0.9285, 0.6614], ["O", 0.4557, 0.477, 0.5717], ["O", 0.5724, 0.3477, 0.7149], ["O", 0.5089, 0.4887, 0.9665], ["O", 0.1689, 0.8646, 0.5691], ["O", 0.4885, 0.3904, 0.6361], ["O", 0.8382, 0.1608, 0.9658], ["Sr", 0.6409, 0.9342, 0.747], ["O", 0.2661, 0.0724, 0.6871], ["O", 0.0159, 0.4066, 0.7454], ["Sr", 0.0497, 0.4882, 0.6589], ["O", 0.3308, 0.6866, 0.9677], ["O", 0.3266, 0.5577, 0.8594], ["O", 0.5032, 0.3256, 0.8007], ["O", 0.8549, 0.5054, 0.629], ["Sr", 0.484, 0.838, 0.6013], ["Sr", 0.6007, 0.6888, 0.8764], ["O", 0.2581, 0.0415, 0.7629], ["O", 0.4916, 0.0155, 0.5716], ["Sr", 0.5569, 0.0548, 0.8834], ["O", 0.3199, 0.6662, 0.5701], ["O", 0.2233, 0.5448, 0.9101], ["O", 0.6485, 0.774, 0.6292], ["O", 0.893, 0.6678, 0.7597], ["O", 0.8484, 0.6931, 0.9677], ["O", 0.198, 0.3936, 0.6792], ["Sr", 0.1274, 0.1618, 0.6521], ["Si", 0.1625, 0.0028, 0.5816], ["O", 0.0097, 0.2547, 0.6226], ["Sr", 0.4731, 0.1985, 0.6054], ["Sr", 0.052, 0.6737, 0.602], ["Sr", 0.995, 0.0971, 0.8538], ["O", 0.3904, 0.4376, 0.8972], ["O", 0.9173, 0.0217, 0.6785], ["Sr", 0.6609, 0.5784, 0.6008], ["Sr", 0.7732, 0.5008, 0.9373], ["Si", 0.3971, 0.6004, 0.7647], ["Sr", 0.2356, 0.7511, 0.9308], ["O", 0.8458, 0.1574, 0.5703], ["O", 0.6425, 0.6021, 0.8365], ["O", 0.6502, 0.9775, 0.8016]]}, "definitions": "The barrier for holes is the channel's valence edge less the insulator's, and that for electrons is the insulator's conduction edge less the channel's. By our own rule, the glass's valence edge passes over one filled level for every 20 anions, which in oxides usually puts it 0.2 to 0.7 eV under the highest, and with nitrogen can put it further. Its conduction edge passes over up to as many empty levels that are spread over fewer than ten atoms.", "notes_on_the_results": {"known_limit": "Against 12 measured cases on GaN and SiC, ten of this method's conduction edges were within about 0.8 eV, as often high as low. MgO's was about 3 eV too low, and that of an oxide of Al and Ti 1.5 eV too high. So a change in the barrier for electrons between insulators was no better than predicting none. "}, "run_times": ["r²SCAN and HSE06 on the channel's crystal (8 atoms): 8 s on 16 vCPUs (Intel Xeon).", "melt, quench and vibrations of the glass with PET-MAD, 6 runs (103 atoms): 1,619 to 1,664 s each on 4 vCPUs (AMD EPYC).", "r²SCAN relaxation of the glass in the DFT code, 6 runs (103 atoms): 164 to 720 s each on 16 vCPUs (AMD EPYC, Intel Xeon).", "levels of the glass in the DFT code, once with HSE06 and twice with dielectric-dependent PBE0, 6 runs (103 atoms): 266 to 634 s each on 16 vCPUs (AMD EPYC, Intel Xeon).", "melt and quench of the insulator on the channel with PET-MAD, 10 runs (277 atoms): 716 to 1,211 s each on 16 vCPUs (AMD EPYC).", "r²SCAN relaxation of the stack in the DFT code, 10 runs (373 atoms): 279 to 687 s each on 16 vCPUs (AMD EPYC, Intel Xeon)."]}